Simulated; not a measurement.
{"formula": "CsCaCl3", "space_group": "Pm-3m", "property": "relaxed structure and ground state", "method": {"name": "PBE", "program": "VASP 6.6.1", "in_general": "The crystal is relaxed with density functional theory in VASP, a plane-wave PAW code, using PBE, a GGA functional, with spin. DFT starts from a learned potential's guess (PET-MAD or PET-OMat) where that lies near the starting structure, and from the starting structure too where the guess goes far. A few collinear magnetic orders are tried wherever a moment survives, and the relaxation keeps the starting symmetry unless such an order lowers it. All this is at 0 K, for perfectly ordered crystals, without zero-point energy, spin–orbit coupling, a Hubbard U or long-range dispersion forces. VASP gives the energies, forces and stresses, and our own optimiser moves the atoms and the cell, with the stress corrected for the finite cutoff."}, "structure": {"cell": {"a": 5.461}, "sites": [["Cs", "1a", 0, 0, 0], ["Ca", "1b", 0.5, 0.5, 0.5], ["Cl", "3c", 0, 0.5, 0.5]], "relaxed_in": "PBE", "starting_structure": "the ideal cubic perovskite, at the Materials Project's calculated volume", "before_relaxation": {"space_group": "Pm-3m", "cell": {"a": 5.418}, "sites": [["Cs", "1a", 0, 0, 0], ["Ca", "1b", 0.5, 0.5, 0.5], ["Cl", "3c", 0, 0.5, 0.5]]}}, "values": {"volume_Å3_per_atom": 32.58, "density_g_per_cm3": 2.85, "formation_energy_eV_per_atom": -2.325, "band_gap_eV": 5.35, "least_direct_gap_eV": 5.56, "magnetic_order": "none"}, "notes_on_the_results": {"notes": ["Relaxed CsCaCl₃: space group Pm-3m, 5 atoms in the primitive cell, 32.58 Å³ per atom, 2.85 g/cm³", "Neighbours: Cs has 12 Cl at 3.86 Å [CsCl₁₂ cuboctahedron]. Ca has 6 Cl at 2.73 Å [CaCl₆ octahedron]. Cl has 2 Ca at 2.73 Å (180° apart) and 4 Cs at 3.86 Å.", "Formation energy: −2.325 eV per atom, from bcc Cs (space group Im-3m), fcc Ca (space group Fm-3m) and Cl₂ molecules.", "Magnetism: no moments survive from a start with parallel spins.", "Band gap (PBE): 5.35 eV, indirect, from R to Γ. The least direct gap is 5.56 eV, at Γ."]}, "run_times": {"this_calculation": ["The learned potential PET-MAD, first guess at the structure, which DFT may not use (5 atoms): 10 s on 4 vCPUs (AMD EPYC).", "VASP, PBE single point, 2 runs (5 atoms): 11 s (128 k-points) and 13 s (32 k-points, spin-polarised, light settings) on 16 vCPUs.", "The learned potential PET-OMat, finite-difference Hessian to precondition DFT's relaxation (5 atoms): 13 s on 4 vCPUs (AMD EPYC).", "VASP, PBE relaxation (5 atoms, 32 k-points, 3 steps): 29 s on 16 vCPUs (AMD EPYC).", "VASP, PBE single point with band energies (5 atoms, 54 k-points, bands at 46 k-points): 28 s on 16 vCPUs (AMD EPYC).", "Together these used 23 vCPU-minutes."]}}